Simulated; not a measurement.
{"formula": "Ni5Ir", "space_group": "Cm", "property": "Bader charges", "method": {"name": "r²SCAN, with Bader's analysis of the density", "program": "our DFT code", "known_error": "In our tests on over 100 crystals, our DFT code's and VASP's mean charges of an element differed by 0.01 e in the median, and by about 0.3 e at most, in perchlorates, where our DFT code's match a calculation with all the electrons."}, "notes": ["Sites are numbered by element in the order of the structure's list, and are given only where an element's atoms differ by 0.05 e or more.", "A Bader charge is not an oxidation state: in a salt it's usually smaller, and in an alloy it also counts how the atoms share the space.", "Our own script averages the atoms' charges, and gives any maximum of the density on a bond between two like atoms of a non-metal or metalloid to those atoms.", "Electrons between the atoms, as in an electride, count as an atom's unless the density has a maximum there.", "The values leave out spin–orbit coupling.", "The remaining notes are on the crystal's structure and ground state.", "r²SCAN can give a metal moments that are too large, or that the real one lacks, and can choose the wrong order."], "values": {"mean_charges_e": {"Ni": 0.09, "Ir": -0.44}, "charges_of_unlike_sites_e": {"Ni1": 0.13, "Ni2": 0.07, "Ni3": 0.08, "Ni4": 0.06, "Ni5": 0.09}, "mean_basin_volumes_Å3": {"Ni": 10.5, "Ir": 15.4}}, "structure": {"cell": {"a": 9.267, "b": 2.555, "c": 5.956, "beta": 105.7}, "sites": [["Ni", "2a", 0, 0, 0], ["Ni", "2a", 0.0529, 0, 0.5992], ["Ni", "2a", 0.3348, 0, 0.6564], ["Ni", "2a", 0.3907, 0, 0.2777], ["Ni", "2a", 0.6661, 0, 0.3326], ["Ir", "2a", 0.7205, 0, 0.9362]], "relaxed_in": "r²SCAN", "starting_structure": "a calculated one from the Alexandria database"}, "ground_state": {"method": "r²SCAN", "program": "our DFT code", "energy_above_hull_meV_per_atom": 57, "magnetic_order": "ferromagnetic"}, "notes_on_the_results": {"notes": ["The remaining notes are on the crystal's structure and ground state.", "Another structure of this formula, one from Alexandria in space group C2/m, lies 42 meV per atom below the crystal."]}, "run_times": {"this_property": ["Our DFT code, r²SCAN single point with Bader charges (6 atoms, 1,536 k-points, spin-polarised): 2.2 min on 16 vCPUs (Intel Xeon)."]}}